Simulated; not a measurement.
{"material": "amorphous SiO₂/largely crystalline HfO₂ with an oxide layer of 75% Pb and 25% Th", "family": "dipole layers between amorphous silica and largely crystalline hafnia", "design": {"dopant": "Pb", "codopant": "Th", "share": 25}, "added_cations_1e14_per_cm2": {"Pb": 5.44, "Th": 1.81}, "method": "Learned potentials made this structure. NEP89 quenched the two films, and PET-MAD relaxed them, and then, with every mass set to 25 u, melted the middle of the stack at 5000 K, held it at 3200 K for 4.5 ps, cooled it to 1400 K in 9 ps and then to 100 K, and relaxed it. r²SCAN at 500 eV (PAW, Γ point, dipole correction) then relaxed it for up to 12 steps, towards 0.12 eV/Å. Atoms tagged 0 stayed where the potentials put them, and those tagged 2 moved as one body. The undoped stacks' and crystalline oxides' values were calculated beforehand in the DFT code, with the same PAW files. A threshold shift is the vacuum step of a blank, which is the same stack with a layer of HfO₂, less this stack's.", "check_against_measurements": "This method missed its check: for six elements, differences between mean shifts were 0.32 V off, where 0.25 was allowed and predicting no change gives 0.44. That supports a large change's direction, and not its size. The other quantities are unchecked. No measured shift was compared for Pb. No measured shift was compared for Th.", "limits": "There is no silicon channel, gate metal or fixed charge, and the layer was put at the interface by hand. The potentials have no explicit long-range electrostatics. PET-MAD's energies favour large dipoles more than r²SCAN's do, so it probably exaggerates differences between layers. The slab's free faces can set its gap. The melt's height is fixed by an assumed volume for each oxide, which the added thickness mostly repeats.", "note": "This is one small glass. Its step scatters from glass to glass by 0.6 to 1.2 V, depending on the layer, so only the mean of many is a prediction. A state's shares are as the DFT code divides it among the atoms, and another division would give other shares.", "zero_of_the_shifts": "The blank only adds HfO₂ to HfO₂, which should shift nothing, yet its vacuum step lies 0.26 ± 0.05 V from that of the stack with no layer, for an unknown cause. So the zero of these shifts is unsure by about that much, and those from the blank were mostly more negative than the measured ones.", "threshold_shift_of_all_cells_V": {"mean": -0.705, "standard_error": 0.078, "cells": 128, "mean_from_the_stack_with_no_layer": -0.44}, "r2SCAN": {"vacuum_step_hafnia_less_silica_eV": -1.06, "slab_gap_eV": 4.176, "highest_filled_state_shares": {"O": 0.75, "Si": 0.02, "Hf": 0.02, "Pb": 0.21, "Th": 0.01}, "lowest_empty_state_shares": {"O": 0.4, "Si": 0.02, "Hf": 0.11, "Pb": 0.46, "Th": 0.02}, "threshold_shift_V": -0.441, "largest_force_left_eV_per_angstrom": 0.072, "dopants": {"Pb": {"effective_coordination_number": 3.14, "oxygen_bond_angstrom": 2.318, "share_of_its_oxygens_on_Si": 0.53, "share_of_its_oxygens_on_Hf": 0.53}, "Th": {"effective_coordination_number": 5.24, "oxygen_bond_angstrom": 2.322, "share_of_its_oxygens_on_Si": 0.09, "share_of_its_oxygens_on_Hf": 0.91}}, "Si_O_Si_bridges": 43, "oxygens_on_one_Si": 10, "O_O_bonds": 0}, "structure_from_the_learned_potentials": {"cell_angstrom": [10.5, 10.5, 30.0], "elements": "O Si O O O O Si O O O Si O O O Si O O Si O Si O Si O O O Si O Si Si O Si Si O O O O Si O O O O O Si O O O O O Si Si Si Si O O O O O O O O Si O O Si Si Si O O Si O Si O O Hf O Hf Hf Hf Hf O Hf O Hf Hf O O Hf O Hf O Hf O Hf O O Hf O O O Hf O Hf O O O O O O O O O O Hf O O O O O O O O O O O Hf Hf Hf O Hf O O Hf O O O O Hf O Hf O Hf O O O Pb O O Th O Th O O O Pb Pb Pb O O Pb O O Pb", "tags": "010100001001101001000101011101000010001111011110110101011011111010010011112211221221121212112222111112212221122121222111122212211112121112222121111111111111111111", "positions_angstrom": [[2.121, 7.28, 5.331], [6.383, 9.3, 9.899], [10.264, 1.556, 8.066], [4.527, 3.163, 12.765], [2.691, 8.242, 7.82], [8.355, 8.876, 6.886], [4.831, 10.38, 6.215], [0.05, 10.174, 6.105], [5.886, 3.159, 10.034], [6.27, 8.581, 8.453], [0.687, 0.964, 6.842], [2.364, 9.334, 11.326], [1.195, 2.531, 10.186], [10.127, 7.461, 5.702], [1.333, 8.078, 11.399], [0.096, 8.623, 8.118], [5.405, 4.219, 6.481], [5.33, 4.721, 10.104], [1.073, 3.748, 7.671], [0.381, 2.865, 8.825], [3.674, 9.359, 5.636], [0.926, 2.776, 11.815], [3.021, 3.514, 5.808], [7.34, 8.184, 10.674], [0.8, 4.905, 5.347], [3.531, 4.334, 12.268], [5.154, 1.521, 14.654], [4.966, 1.635, 13.092], [0.868, 6.426, 5.915], [3.832, 4.648, 10.712], [1.425, 3.586, 6.096], [3.498, 0.993, 8.437], [4.831, 1.484, 5.741], [4.603, 10.494, 7.807], [6.88, 0.409, 9.878], [6.742, 6.724, 6.724], [9.913, 8.779, 6.656], [4.023, 2.496, 8.039], [3.45, 0.826, 10.019], [5.768, 0.512, 18.89], [3.837, 8.15, 14.117], [6.082, 5.759, 11.125], [6.857, 8.356, 6.968], [3.817, 5.57, 13.27], [1.876, 7.109, 12.59], [9.656, 3.847, 9.238], [8.521, 5.541, 10.786], [1.055, 6.288, 7.533], [2.955, 6.859, 13.818], [9.041, 4.003, 10.706], [1.317, 7.613, 8.423], [7.429, 6.644, 11.352], [0.813, 2.128, 5.692], [7.864, 7.035, 12.849], [2.126, 0.716, 7.585], [10.138, 3.804, 11.878], [9.687, 8.227, 14.611], [6.137, 9.443, 5.972], [8.144, 2.656, 10.913], [1.448, 7.288, 9.986], [3.694, 10.199, 11.153], [0.792, 1.447, 12.653], [0.444, 7.976, 17.486], [5.452, 5.758, 7.094], [6.754, 1.893, 10.662], [3.242, 7.932, 6.303], [4.287, 6.706, 6.487], [4.979, 9.312, 10.733], [4.372, 2.923, 6.496], [5.309, 5.519, 8.701], [5.97, 1.954, 18.098], [10.343, 8.477, 11.754], [4.444, 10.374, 21.044], [6.094, 7.016, 17.904], [2.546, 3.392, 22.648], [4.296, 4.806, 23.134], [5.898, 1.382, 20.831], [9.858, 3.768, 20.322], [4.296, 10.054, 23.147], [6.05, 5.918, 22.854], [1.663, 1.883, 17.247], [9.545, 3.389, 22.652], [0.796, 4.804, 23.134], [1.024, 9.043, 19.126], [2.348, 2.748, 19.044], [2.546, 0.666, 22.851], [9.619, 0.582, 20.506], [4.295, 8.68, 24.619], [2.338, 6.316, 20.623], [7.792, 3.431, 24.606], [2.385, 1.344, 20.528], [10.29, 2.223, 16.493], [9.547, 2.138, 24.236], [2.545, 8.64, 22.664], [4.292, 3.434, 24.605], [0.797, 10.052, 23.147], [0.269, 0.506, 18.476], [8.18, 6.8, 18.34], [10.176, 4.549, 18.511], [9.044, 7.956, 16.471], [0.876, 4.893, 21.06], [7.798, 4.804, 23.137], [0.796, 6.238, 24.665], [9.376, 9.243, 19.618], [4.297, 0.995, 24.664], [6.043, 3.394, 22.65], [6.044, 8.642, 22.664], [2.613, 5.436, 18.863], [8.32, 5.016, 20.852], [0.797, 0.994, 24.666], [0.799, 3.433, 24.604], [0.502, 2.1, 20.88], [2.546, 7.385, 24.243], [5.261, 5.24, 18.065], [7.802, 6.238, 24.667], [9.546, 0.661, 22.856], [6.048, 0.667, 22.853], [4.713, 8.473, 17.386], [4.559, 2.5, 17.548], [2.882, 8.066, 19.688], [8.867, 2.088, 19.366], [9.547, 5.916, 22.849], [9.544, 8.638, 22.662], [4.296, 6.239, 24.663], [4.103, 3.967, 19.283], [7.795, 10.052, 23.149], [6.046, 2.142, 24.234], [9.693, 5.891, 16.02], [4.454, 9.286, 19.253], [7.691, 0.277, 21.112], [7.188, 1.935, 17.075], [2.547, 2.143, 24.233], [4.05, 5.131, 20.955], [2.545, 5.918, 22.849], [2.226, 3.688, 16.447], [0.48, 7.312, 20.229], [9.037, 1.118, 17.446], [7.796, 0.993, 24.669], [9.548, 7.384, 24.243], [0.796, 8.68, 24.619], [6.048, 7.387, 24.245], [7.019, 7.495, 16.151], [7.792, 8.678, 24.62], [2.067, 6.38, 15.081], [8.32, 4.6, 17.264], [2.706, 0.028, 18.945], [0.954, 10.138, 21.007], [8.706, 7.296, 20.486], [2.409, 0.798, 15.868], [1.266, 5.653, 17.041], [2.048, 3.781, 12.431], [6.239, 1.385, 12.117], [3.865, 0.501, 12.572], [8.658, 9.259, 12.905], [4.433, 3.576, 15.581], [1.632, 10.374, 14.051], [4.128, 2.375, 20.755], [6.049, 8.024, 19.634], [5.415, 9.183, 15.317], [8.674, 9.889, 16.646], [6.19, 2.919, 19.427], [10.019, 6.19, 13.629]]}, "structure_after_r2SCAN": {"cell_angstrom": [10.5, 10.5, 30.0], "elements": "O Si O O O O Si O O O Si O O O Si O O Si O Si O Si O O O Si O Si Si O Si Si O O O O Si O O O O O Si O O O O O Si Si Si Si O O O O O O O O Si O O Si Si Si O O Si O Si O O Hf O Hf Hf Hf Hf O Hf O Hf Hf O O Hf O Hf O Hf O Hf O O Hf O O O Hf O Hf O O O O O O O O O O Hf O O O O O O O O O O O Hf Hf Hf O Hf O O Hf O O O O Hf O Hf O Hf O O O Pb O O Th O Th O O O Pb Pb Pb O O Pb O O Pb", "tags": "010100001001101001000101011101000010001111011110110101011011111010010011112211221221121212112222111112212221122121222111122212211112121112222121111111111111111111", "positions_angstrom": [[2.121, 7.28, 5.331], [6.265, 9.234, 9.93], [10.264, 1.556, 8.066], [4.182, 3.084, 12.723], [2.691, 8.242, 7.82], [8.355, 8.876, 6.886], [4.831, 10.38, 6.215], [0.05, 10.174, 6.105], [5.746, 3.144, 10.046], [6.27, 8.581, 8.453], [0.687, 0.964, 6.842], [2.211, 9.375, 11.3], [1.15, 2.553, 10.216], [10.127, 7.461, 5.702], [1.246, 8.065, 11.398], [0.096, 8.623, 8.118], [5.405, 4.219, 6.481], [5.224, 4.71, 10.103], [1.073, 3.748, 7.671], [0.381, 2.865, 8.825], [3.674, 9.359, 5.636], [0.838, 2.865, 11.828], [3.021, 3.514, 5.808], [7.188, 8.107, 10.724], [0.8, 4.905, 5.347], [3.371, 4.386, 12.224], [5.037, 1.562, 14.642], [4.82, 1.639, 13.08], [0.868, 6.426, 5.915], [3.709, 4.668, 10.666], [1.425, 3.586, 6.096], [3.498, 0.993, 8.437], [4.831, 1.484, 5.741], [4.603, 10.494, 7.807], [6.705, 0.352, 9.943], [6.742, 6.724, 6.724], [9.913, 8.779, 6.656], [4.023, 2.496, 8.039], [3.429, 0.817, 10.018], [5.766, 0.454, 18.915], [3.771, 8.122, 14.193], [5.954, 5.693, 11.189], [6.857, 8.356, 6.968], [3.776, 5.585, 13.234], [1.826, 7.153, 12.614], [9.651, 3.854, 9.198], [8.349, 5.459, 10.671], [1.055, 6.288, 7.533], [2.898, 6.841, 13.834], [8.923, 3.943, 10.617], [1.317, 7.613, 8.423], [7.324, 6.554, 11.357], [0.813, 2.128, 5.692], [7.844, 6.882, 12.839], [2.126, 0.716, 7.585], [9.927, 3.716, 11.863], [9.677, 8.102, 14.622], [6.137, 9.443, 5.972], [8.057, 2.566, 10.71], [1.429, 7.278, 9.985], [3.591, 10.157, 11.139], [0.901, 1.59, 12.749], [0.459, 7.857, 17.539], [5.452, 5.758, 7.094], [6.619, 1.871, 10.648], [3.242, 7.932, 6.303], [4.287, 6.706, 6.487], [4.817, 9.199, 10.685], [4.372, 2.923, 6.496], [5.309, 5.519, 8.701], [5.998, 1.885, 18.114], [10.231, 8.388, 11.716], [4.438, 10.342, 21.074], [6.096, 7.007, 17.918], [2.562, 3.353, 22.68], [4.313, 4.768, 23.166], [5.918, 1.337, 20.858], [9.89, 3.703, 20.367], [4.312, 10.015, 23.179], [6.067, 5.88, 22.886], [1.779, 1.75, 17.302], [9.561, 3.35, 22.684], [0.812, 4.765, 23.166], [1.039, 8.981, 19.156], [2.382, 2.695, 19.096], [2.562, 0.628, 22.883], [9.641, 0.527, 20.529], [4.311, 8.641, 24.651], [2.352, 6.259, 20.648], [7.808, 3.392, 24.639], [2.422, 1.298, 20.583], [10.418, 2.158, 16.526], [9.563, 2.099, 24.268], [2.562, 8.602, 22.696], [4.309, 3.396, 24.637], [0.814, 10.013, 23.179], [0.297, 0.438, 18.512], [8.181, 6.754, 18.362], [10.185, 4.518, 18.564], [9.059, 7.902, 16.499], [0.89, 4.846, 21.096], [7.814, 4.765, 23.169], [0.812, 6.2, 24.697], [9.409, 9.187, 19.657], [4.313, 0.956, 24.696], [6.06, 3.355, 22.682], [6.06, 8.603, 22.696], [2.624, 5.38, 18.886], [8.341, 4.955, 20.885], [0.813, 0.955, 24.698], [0.815, 3.394, 24.637], [0.531, 2.047, 20.922], [2.563, 7.346, 24.275], [5.287, 5.22, 18.088], [7.818, 6.199, 24.7], [9.562, 0.622, 22.888], [6.065, 0.628, 22.886], [4.671, 8.427, 17.427], [4.592, 2.448, 17.555], [2.888, 8.028, 19.74], [8.913, 2.045, 19.386], [9.564, 5.878, 22.882], [9.561, 8.599, 22.694], [4.312, 6.201, 24.695], [4.128, 3.923, 19.318], [7.811, 10.013, 23.181], [6.063, 2.103, 24.266], [9.665, 5.798, 16.059], [4.455, 9.239, 19.292], [7.716, 0.248, 21.142], [7.223, 1.832, 17.094], [2.563, 2.104, 24.265], [4.071, 5.094, 20.983], [2.561, 5.88, 22.881], [2.307, 3.582, 16.482], [0.502, 7.261, 20.277], [9.118, 1.094, 17.45], [7.813, 0.954, 24.701], [9.564, 7.346, 24.275], [0.813, 8.641, 24.651], [6.064, 7.348, 24.277], [7.026, 7.563, 16.191], [7.808, 8.64, 24.653], [1.994, 6.285, 15.058], [8.286, 4.555, 17.36], [2.721, 0.01, 18.95], [0.984, 10.092, 21.033], [8.753, 7.23, 20.521], [2.461, 0.598, 15.93], [1.242, 5.535, 17.065], [1.811, 4.07, 12.346], [6.147, 1.505, 12.153], [3.839, 0.401, 12.572], [8.566, 9.092, 12.952], [4.456, 3.593, 15.609], [1.572, 10.384, 14.072], [4.165, 2.345, 20.798], [6.034, 7.986, 19.653], [5.3, 9.234, 15.38], [8.819, 9.851, 16.66], [6.228, 2.856, 19.437], [10.046, 6.058, 13.68]]}, "run_times": ["melt and quench of 2 cells with the learned potential PET-MAD, 64 runs (162 atoms): 2,107 to 6,017 s each on 4 vCPUs (AMD EPYC, Intel Xeon).", "r²SCAN relaxation, 128 runs (162 atoms): 150 to 1,161 s each on 16 vCPUs (AMD EPYC, Intel Xeon).", "HSE06 single point, 4 runs (162 atoms): 513 to 1,019 s each on 16 vCPUs (AMD EPYC, Intel Xeon)."]}